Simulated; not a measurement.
{"series": "insertion in a surface bond, as the crystal changes (reaction: SiCl₂(g) + Cl* → SiCl₃*; face: (110); cover of the other sites: Cl)", "what_changes": "the crystal", "about": "These values are gathered from the members' own records, and the series may have further members that aren't given here. A pair of members is compared in the methods that have both. The methods disagree on it if two put it in opposite orders, each by more than any stated margin, and it's otherwise too close to tell if one is within that margin. Signs are counted likewise. A percentage is null where the mean size is within the margin. Agreement between methods doesn't show that they're right.", "quantities": [{"quantity": "the barrier from the lowest earlier minimum on the surface to the saddle, in eV", "methods_and_checks": ["Plane-wave PAW DFT on slabs in the DFT code, with no zero-point terms. A learned potential proposed the structures, r²SCAN+rVV10 converged them, and any other method is a single point on those. This sort of step hasn't been checked against measurements. Where 17 of our saddles' energies from the gas were set against experiments, mostly for small molecules on silicon and metals, r²SCAN+rVV10 was off by 0.38 eV on average (70% of their mean size), and too low in 16. On the same structures the error was 0.30 eV (55%) in rev-vdW-DF2, 0.28 eV (51%) in RPBE. RPBE has no dispersion term, so can put a state that dispersion binds, as it does a large adsorbed molecule, far too high. The methods' agreement is therefore also counted without it. A value “on a cluster” is a hybrid's on the slab, corrected to the named method on a cluster that is cut from it, and so isn't independent of that hybrid's."], "members": [{"member": "Ge, at a surface Ge atom", "r²SCAN+rVV10": 0.47, "CCSD(T) on a cluster": 0.73, "HSE06-D3(BJ)": 0.5, "rev-vdW-DF2": 0.45, "RPBE": 0.88, "ωB97M-V": 0.72}, {"member": "Si, at a surface Si atom", "r²SCAN+rVV10": 1.17, "CCSD(T) on a cluster": 1.41, "HSE06-D3(BJ)": 1.25, "rev-vdW-DF2": 1.19, "RPBE": 1.74, "ωB97M-V": 1.47}], "agreement": {"margin": 0.03, "all methods but CCSD(T) on a cluster and RPBE": {"on_each_member's_sign": {"agree": 2, "disagree": 0}, "on_each_pair's_order": {"agree": 1, "disagree": 0}}, "all methods": {"on_each_member's_sign": {"agree": 2, "disagree": 0}, "on_each_pair's_order": {"agree": 1, "disagree": 0}}, "HSE06-D3(BJ) against r²SCAN+rVV10": {"on_each_member's_sign": {"agree": 2, "disagree": 0}, "on_each_pair's_order": {"agree": 1, "disagree": 0}, "mean_difference": 0.055, "mean_absolute_difference_as_percent_of_the_mean_size": 6.7, "mean_absolute_difference_in_changes_between_members_as_percent_of_their_mean_size": 7.1}, "rev-vdW-DF2 against r²SCAN+rVV10": {"on_each_member's_sign": {"agree": 2, "disagree": 0}, "on_each_pair's_order": {"agree": 1, "disagree": 0}, "mean_difference": 0.0, "mean_absolute_difference_as_percent_of_the_mean_size": 2.4, "mean_absolute_difference_in_changes_between_members_as_percent_of_their_mean_size": 5.7}, "ωB97M-V against r²SCAN+rVV10": {"on_each_member's_sign": {"agree": 2, "disagree": 0}, "on_each_pair's_order": {"agree": 1, "disagree": 0}, "mean_difference": 0.275, "mean_absolute_difference_as_percent_of_the_mean_size": 33.5, "mean_absolute_difference_in_changes_between_members_as_percent_of_their_mean_size": 7.1}, "CCSD(T) on a cluster against r²SCAN+rVV10": {"on_each_member's_sign": {"agree": 2, "disagree": 0}, "on_each_pair's_order": {"agree": 1, "disagree": 0}, "mean_difference": 0.25, "mean_absolute_difference_as_percent_of_the_mean_size": 30.5, "mean_absolute_difference_in_changes_between_members_as_percent_of_their_mean_size": 2.9}, "RPBE against r²SCAN+rVV10": {"on_each_member's_sign": {"agree": 2, "disagree": 0}, "on_each_pair's_order": {"agree": 1, "disagree": 0}, "mean_difference": 0.49, "mean_absolute_difference_as_percent_of_the_mean_size": 59.8, "mean_absolute_difference_in_changes_between_members_as_percent_of_their_mean_size": 22.9}}}, {"quantity": "the largest rise on the whole way from the reactants to the products, any desorption included, in eV", "methods_and_checks": ["Plane-wave PAW DFT on slabs in the DFT code, with no zero-point terms. A learned potential proposed the structures, r²SCAN+rVV10 converged them, and any other method is a single point on those. This sort of step hasn't been checked against measurements. Where 17 of our saddles' energies from the gas were set against experiments, mostly for small molecules on silicon and metals, r²SCAN+rVV10 was off by 0.38 eV on average (70% of their mean size), and too low in 16. On the same structures the error was 0.30 eV (55%) in rev-vdW-DF2, 0.28 eV (51%) in RPBE. RPBE has no dispersion term, so can put a state that dispersion binds, as it does a large adsorbed molecule, far too high. The methods' agreement is therefore also counted without it. A value “on a cluster” is a hybrid's on the slab, corrected to the named method on a cluster that is cut from it, and so isn't independent of that hybrid's."], "members": [{"member": "Ge, at a surface Ge atom", "r²SCAN+rVV10": 0.47, "CCSD(T) on a cluster": 0.73, "HSE06-D3(BJ)": 0.5, "rev-vdW-DF2": 0.45, "RPBE": 1.03, "ωB97M-V": 0.72}, {"member": "Si, at a surface Si atom", "r²SCAN+rVV10": 1.17, "CCSD(T) on a cluster": 1.41, "HSE06-D3(BJ)": 1.25, "rev-vdW-DF2": 1.19, "RPBE": 1.91, "ωB97M-V": 1.47}], "agreement": {"margin": 0.03, "all methods but CCSD(T) on a cluster and RPBE": {"on_each_member's_sign": {"agree": 2, "disagree": 0}, "on_each_pair's_order": {"agree": 1, "disagree": 0}}, "all methods": {"on_each_member's_sign": {"agree": 2, "disagree": 0}, "on_each_pair's_order": {"agree": 1, "disagree": 0}}, "HSE06-D3(BJ) against r²SCAN+rVV10": {"on_each_member's_sign": {"agree": 2, "disagree": 0}, "on_each_pair's_order": {"agree": 1, "disagree": 0}, "mean_difference": 0.055, "mean_absolute_difference_as_percent_of_the_mean_size": 6.7, "mean_absolute_difference_in_changes_between_members_as_percent_of_their_mean_size": 7.1}, "rev-vdW-DF2 against r²SCAN+rVV10": {"on_each_member's_sign": {"agree": 2, "disagree": 0}, "on_each_pair's_order": {"agree": 1, "disagree": 0}, "mean_difference": 0.0, "mean_absolute_difference_as_percent_of_the_mean_size": 2.4, "mean_absolute_difference_in_changes_between_members_as_percent_of_their_mean_size": 5.7}, "ωB97M-V against r²SCAN+rVV10": {"on_each_member's_sign": {"agree": 2, "disagree": 0}, "on_each_pair's_order": {"agree": 1, "disagree": 0}, "mean_difference": 0.275, "mean_absolute_difference_as_percent_of_the_mean_size": 33.5, "mean_absolute_difference_in_changes_between_members_as_percent_of_their_mean_size": 7.1}, "CCSD(T) on a cluster against r²SCAN+rVV10": {"on_each_member's_sign": {"agree": 2, "disagree": 0}, "on_each_pair's_order": {"agree": 1, "disagree": 0}, "mean_difference": 0.25, "mean_absolute_difference_as_percent_of_the_mean_size": 30.5, "mean_absolute_difference_in_changes_between_members_as_percent_of_their_mean_size": 2.9}, "RPBE against r²SCAN+rVV10": {"on_each_member's_sign": {"agree": 2, "disagree": 0}, "on_each_pair's_order": {"agree": 1, "disagree": 0}, "mean_difference": 0.65, "mean_absolute_difference_as_percent_of_the_mean_size": 79.3, "mean_absolute_difference_in_changes_between_members_as_percent_of_their_mean_size": 25.7}}}, {"quantity": "the saddle's energy from the gas, in eV", "methods_and_checks": ["Plane-wave PAW DFT on slabs in the DFT code, with no zero-point terms. A learned potential proposed the structures, r²SCAN+rVV10 converged them, and any other method is a single point on those. This sort of step hasn't been checked against measurements. Where 17 of our saddles' energies from the gas were set against experiments, mostly for small molecules on silicon and metals, r²SCAN+rVV10 was off by 0.38 eV on average (70% of their mean size), and too low in 16. On the same structures the error was 0.30 eV (55%) in rev-vdW-DF2, 0.28 eV (51%) in RPBE. RPBE has no dispersion term, so can put a state that dispersion binds, as it does a large adsorbed molecule, far too high. The methods' agreement is therefore also counted without it. A value “on a cluster” is a hybrid's on the slab, corrected to the named method on a cluster that is cut from it, and so isn't independent of that hybrid's."], "members": [{"member": "Ge, at a surface Ge atom", "r²SCAN+rVV10": 0.07, "CCSD(T) on a cluster": 0.34, "HSE06-D3(BJ)": 0.07, "rev-vdW-DF2": 0.01, "RPBE": 1.03, "ωB97M-V": 0.31}, {"member": "Si, at a surface Si atom", "r²SCAN+rVV10": 0.83, "CCSD(T) on a cluster": 1.05, "HSE06-D3(BJ)": 0.81, "rev-vdW-DF2": 0.86, "RPBE": 1.91, "ωB97M-V": 1.09}], "agreement": {"margin": 0.03, "all methods but CCSD(T) on a cluster and RPBE": {"on_each_member's_sign": {"agree": 1, "disagree": 0, "too_close_to_tell": 1}, "on_each_pair's_order": {"agree": 1, "disagree": 0}}, "all methods": {"on_each_member's_sign": {"agree": 1, "disagree": 0, "too_close_to_tell": 1}, "on_each_pair's_order": {"agree": 1, "disagree": 0}}, "HSE06-D3(BJ) against r²SCAN+rVV10": {"on_each_member's_sign": {"agree": 2, "disagree": 0}, "on_each_pair's_order": {"agree": 1, "disagree": 0}, "mean_difference": -0.01, "mean_absolute_difference_as_percent_of_the_mean_size": 2.2, "mean_absolute_difference_in_changes_between_members_as_percent_of_their_mean_size": 2.6}, "rev-vdW-DF2 against r²SCAN+rVV10": {"on_each_member's_sign": {"agree": 1, "disagree": 0, "too_close_to_tell": 1}, "on_each_pair's_order": {"agree": 1, "disagree": 0}, "mean_difference": -0.015, "mean_absolute_difference_as_percent_of_the_mean_size": 10.0, "mean_absolute_difference_in_changes_between_members_as_percent_of_their_mean_size": 11.8}, "ωB97M-V against r²SCAN+rVV10": {"on_each_member's_sign": {"agree": 2, "disagree": 0}, "on_each_pair's_order": {"agree": 1, "disagree": 0}, "mean_difference": 0.25, "mean_absolute_difference_as_percent_of_the_mean_size": 55.6, "mean_absolute_difference_in_changes_between_members_as_percent_of_their_mean_size": 2.6}, "CCSD(T) on a cluster against r²SCAN+rVV10": {"on_each_member's_sign": {"agree": 2, "disagree": 0}, "on_each_pair's_order": {"agree": 1, "disagree": 0}, "mean_difference": 0.245, "mean_absolute_difference_as_percent_of_the_mean_size": 54.4, "mean_absolute_difference_in_changes_between_members_as_percent_of_their_mean_size": 6.6}, "RPBE against r²SCAN+rVV10": {"on_each_member's_sign": {"agree": 2, "disagree": 0}, "on_each_pair's_order": {"agree": 1, "disagree": 0}, "mean_difference": 1.02, "mean_absolute_difference_as_percent_of_the_mean_size": 226.7, "mean_absolute_difference_in_changes_between_members_as_percent_of_their_mean_size": 15.8}}}, {"quantity": "the adsorption energy, in eV", "methods_and_checks": ["Plane-wave PAW DFT on slabs in the DFT code, with no zero-point terms. A learned potential proposed the structures, r²SCAN+rVV10 converged them, and any other method is a single point on those. This sort of step hasn't been checked against measurements. Where 17 of our saddles' energies from the gas were set against experiments, mostly for small molecules on silicon and metals, r²SCAN+rVV10 was off by 0.38 eV on average (70% of their mean size), and too low in 16. On the same structures the error was 0.30 eV (55%) in rev-vdW-DF2, 0.28 eV (51%) in RPBE. RPBE has no dispersion term, so can put a state that dispersion binds, as it does a large adsorbed molecule, far too high. The methods' agreement is therefore also counted without it. A value “on a cluster” is a hybrid's on the slab, corrected to the named method on a cluster that is cut from it, and so isn't independent of that hybrid's."], "members": [{"member": "Ge, at a surface Ge atom", "r²SCAN+rVV10": -0.4, "CCSD(T) on a cluster": -0.39, "HSE06-D3(BJ)": -0.43, "rev-vdW-DF2": -0.45, "RPBE": 0.15, "ωB97M-V": -0.41}, {"member": "Si, at a surface Si atom", "r²SCAN+rVV10": -0.34, "CCSD(T) on a cluster": -0.36, "HSE06-D3(BJ)": -0.43, "rev-vdW-DF2": -0.33, "RPBE": 0.16, "ωB97M-V": -0.38}], "agreement": {"margin": 0.03, "all methods but CCSD(T) on a cluster and RPBE": {"on_each_member's_sign": {"agree": 2, "disagree": 0}, "on_each_pair's_order": {"agree": 0, "disagree": 0, "too_close_to_tell": 1}}, "all methods": {"on_each_member's_sign": {"agree": 0, "disagree": 2}, "on_each_pair's_order": {"agree": 0, "disagree": 0, "too_close_to_tell": 1}}, "HSE06-D3(BJ) against r²SCAN+rVV10": {"on_each_member's_sign": {"agree": 2, "disagree": 0}, "on_each_pair's_order": {"agree": 0, "disagree": 0, "too_close_to_tell": 1}, "mean_difference": -0.06, "mean_absolute_difference_as_percent_of_the_mean_size": 16.2, "mean_absolute_difference_in_changes_between_members_as_percent_of_their_mean_size": 100.0}, "rev-vdW-DF2 against r²SCAN+rVV10": {"on_each_member's_sign": {"agree": 2, "disagree": 0}, "on_each_pair's_order": {"agree": 1, "disagree": 0}, "mean_difference": -0.02, "mean_absolute_difference_as_percent_of_the_mean_size": 8.1, "mean_absolute_difference_in_changes_between_members_as_percent_of_their_mean_size": 100.0}, "ωB97M-V against r²SCAN+rVV10": {"on_each_member's_sign": {"agree": 2, "disagree": 0}, "on_each_pair's_order": {"agree": 0, "disagree": 0, "too_close_to_tell": 1}, "mean_difference": -0.025, "mean_absolute_difference_as_percent_of_the_mean_size": 6.8, "mean_absolute_difference_in_changes_between_members_as_percent_of_their_mean_size": 50.0}, "CCSD(T) on a cluster against r²SCAN+rVV10": {"on_each_member's_sign": {"agree": 2, "disagree": 0}, "on_each_pair's_order": {"agree": 0, "disagree": 0, "too_close_to_tell": 1}, "mean_difference": -0.005, "mean_absolute_difference_as_percent_of_the_mean_size": 4.1, "mean_absolute_difference_in_changes_between_members_as_percent_of_their_mean_size": 50.0}, "RPBE against r²SCAN+rVV10": {"on_each_member's_sign": {"agree": 0, "disagree": 2}, "on_each_pair's_order": {"agree": 0, "disagree": 0, "too_close_to_tell": 1}, "mean_difference": 0.525, "mean_absolute_difference_as_percent_of_the_mean_size": 141.9, "mean_absolute_difference_in_changes_between_members_as_percent_of_their_mean_size": 83.3}}}, {"quantity": "the reaction energy, in eV", "methods_and_checks": ["Plane-wave PAW DFT on slabs in the DFT code, with no zero-point terms. A learned potential proposed the structures, r²SCAN+rVV10 converged them, and any other method is a single point on those. This sort of step hasn't been checked against measurements. Where 17 of our saddles' energies from the gas were set against experiments, mostly for small molecules on silicon and metals, r²SCAN+rVV10 was off by 0.38 eV on average (70% of their mean size), and too low in 16. On the same structures the error was 0.30 eV (55%) in rev-vdW-DF2, 0.28 eV (51%) in RPBE. RPBE has no dispersion term, so can put a state that dispersion binds, as it does a large adsorbed molecule, far too high. The methods' agreement is therefore also counted without it. A value “on a cluster” is a hybrid's on the slab, corrected to the named method on a cluster that is cut from it, and so isn't independent of that hybrid's."], "members": [{"member": "Ge, at a surface Ge atom", "r²SCAN+rVV10": -1.79, "CCSD(T) on a cluster": -1.67, "HSE06-D3(BJ)": -1.71, "rev-vdW-DF2": -1.65, "RPBE": -0.63, "ωB97M-V": -1.55}, {"member": "Si, at a surface Si atom", "r²SCAN+rVV10": -0.96, "CCSD(T) on a cluster": -0.92, "HSE06-D3(BJ)": -0.93, "rev-vdW-DF2": -0.77, "RPBE": 0.19, "ωB97M-V": -0.77}], "agreement": {"margin": 0.03, "all methods but CCSD(T) on a cluster and RPBE": {"on_each_member's_sign": {"agree": 2, "disagree": 0}, "on_each_pair's_order": {"agree": 1, "disagree": 0}}, "all methods": {"on_each_member's_sign": {"agree": 1, "disagree": 1}, "on_each_pair's_order": {"agree": 1, "disagree": 0}}, "HSE06-D3(BJ) against r²SCAN+rVV10": {"on_each_member's_sign": {"agree": 2, "disagree": 0}, "on_each_pair's_order": {"agree": 1, "disagree": 0}, "mean_difference": 0.055, "mean_absolute_difference_as_percent_of_the_mean_size": 4.0, "mean_absolute_difference_in_changes_between_members_as_percent_of_their_mean_size": 6.0}, "rev-vdW-DF2 against r²SCAN+rVV10": {"on_each_member's_sign": {"agree": 2, "disagree": 0}, "on_each_pair's_order": {"agree": 1, "disagree": 0}, "mean_difference": 0.165, "mean_absolute_difference_as_percent_of_the_mean_size": 12.0, "mean_absolute_difference_in_changes_between_members_as_percent_of_their_mean_size": 6.0}, "ωB97M-V against r²SCAN+rVV10": {"on_each_member's_sign": {"agree": 2, "disagree": 0}, "on_each_pair's_order": {"agree": 1, "disagree": 0}, "mean_difference": 0.215, "mean_absolute_difference_as_percent_of_the_mean_size": 15.6, "mean_absolute_difference_in_changes_between_members_as_percent_of_their_mean_size": 6.0}, "CCSD(T) on a cluster against r²SCAN+rVV10": {"on_each_member's_sign": {"agree": 2, "disagree": 0}, "on_each_pair's_order": {"agree": 1, "disagree": 0}, "mean_difference": 0.08, "mean_absolute_difference_as_percent_of_the_mean_size": 5.8, "mean_absolute_difference_in_changes_between_members_as_percent_of_their_mean_size": 9.6}, "RPBE against r²SCAN+rVV10": {"on_each_member's_sign": {"agree": 1, "disagree": 1}, "on_each_pair's_order": {"agree": 1, "disagree": 0}, "mean_difference": 1.16, "mean_absolute_difference_as_percent_of_the_mean_size": 84.0, "mean_absolute_difference_in_changes_between_members_as_percent_of_their_mean_size": 1.2}}}]}